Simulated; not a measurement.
{"series": "Binding of C₂H₃O₂⁻, to give M(III) with 2 × acetate, at a net charge of +1", "what_changes": "the element M", "about": "These values are gathered from the members' own records, and the series may have further members that aren't given here. A pair of members is compared in the methods that have both. The methods disagree on it if two put it in opposite orders, each by more than any stated margin, and it's otherwise too close to tell if one is within that margin. Signs are counted likewise. A percentage is null where the mean size is within the margin. Agreement between methods doesn't show that they're right.", "quantities": [{"quantity": "log₁₀ K of binding, with 12 outer waters", "methods_and_checks": ["Single points in def2-TZVPD and SMD water, with any CCSD(T) in a local approximation (DLPNO) and near its basis limit, on B3LYP-D4's structures and vibrations of the lowest forms that a learned potential proposed, at 25 °C. Any CCSD(T) has ωB97M-V's outer waters. All methods share their arrangements, which scatter by about 6 kJ/mol a solute, so small differences between members may be chance. Against 553 binding constants that were measured, or follow from measured constants, ωB97M-V's values with 12 outer waters were 2.5 powers of ten off on average (50% of their mean size), with a mean error of +1.8. The other methods' average misses were: PBE0-D3(BJ) 3.3, r²SCAN-D4 2.9, CCSD(T) 2.5 (on 131). Between like-charged cases that differ only in the ion or the ligand, the 2741 changes were off by 67% of their measured mean size, and 92% of the 1754 of a power of ten or more had the right sign. Within one oxidation state, the 2708 changes were off by 67% of their measured mean size, and 92% of the 1736 of a power of ten or more had the right sign. The check of ωB97M-V, whose marks were 2 powers of ten, 50% and 85%, was missed."], "members": [{"member": "Al", "note": "[Al(C₂H₃O₂)(H₂O)₅]²⁺ + C₂H₃O₂⁻ ⇌ [Al(C₂H₃O₂)₂(H₂O)₄]⁺ + H₂O.", "ωB97M-V": 1.2, "PBE0-D3(BJ)": 2.1, "r²SCAN-D4": 0.9, "CCSD(T)": 1.6}, {"member": "Cr", "note": "[Cr(C₂H₃O₂)(H₂O)₅]²⁺ + C₂H₃O₂⁻ ⇌ [Cr(C₂H₃O₂)₂(H₂O)₄]⁺ + H₂O.", "ωB97M-V": 3.5, "PBE0-D3(BJ)": 4.4, "r²SCAN-D4": 3.4}, {"member": "Fe", "note": "[Fe(C₂H₃O₂)(H₂O)₅]²⁺ + C₂H₃O₂⁻ ⇌ [Fe(C₂H₃O₂)₂(H₂O)₄]⁺ + H₂O.", "ωB97M-V": 4.0, "PBE0-D3(BJ)": 4.1, "r²SCAN-D4": 4.2}, {"member": "Co", "note": "[Co(C₂H₃O₂)(H₂O)₅]²⁺ + C₂H₃O₂⁻ ⇌ [Co(C₂H₃O₂)₂(H₂O)₄]⁺ + H₂O.", "ωB97M-V": 4.4, "PBE0-D3(BJ)": 5.8, "r²SCAN-D4": 5.3, "CCSD(T)": 4.2}, {"member": "Ga", "note": "[Ga(C₂H₃O₂)(H₂O)₅]²⁺ + C₂H₃O₂⁻ ⇌ [Ga(C₂H₃O₂)₂(H₂O)₄]⁺ + H₂O. Its record lists a doubt.", "ωB97M-V": 3.5, "PBE0-D3(BJ)": 2.8, "r²SCAN-D4": 2.2, "CCSD(T)": 4.2}, {"member": "Y", "note": "[Y(C₂H₃O₂)(H₂O)₆]²⁺ + C₂H₃O₂⁻ ⇌ [Y(C₂H₃O₂)₂(H₂O)₅]⁺ + H₂O.", "ωB97M-V": 1.5, "PBE0-D3(BJ)": -0.6, "r²SCAN-D4": 0.9}, {"member": "Ru", "note": "[Ru(C₂H₃O₂)(H₂O)₅]²⁺ + C₂H₃O₂⁻ ⇌ [Ru(C₂H₃O₂)₂(H₂O)₄]⁺ + H₂O. Its record lists a doubt.", "ωB97M-V": 4.6, "PBE0-D3(BJ)": 5.1, "r²SCAN-D4": 4.8}, {"member": "In", "note": "[In(C₂H₃O₂)(H₂O)₅]²⁺ + C₂H₃O₂⁻ ⇌ [In(C₂H₃O₂)₂(H₂O)₄]⁺ + H₂O.", "ωB97M-V": 3.0, "PBE0-D3(BJ)": 4.9, "r²SCAN-D4": 2.7}, {"member": "La", "note": "[La(C₂H₃O₂)(H₂O)₈]²⁺ + C₂H₃O₂⁻ ⇌ [La(C₂H₃O₂)₂(H₂O)₅]⁺ + 3 H₂O.", "ωB97M-V": 3.3, "PBE0-D3(BJ)": 3.4, "r²SCAN-D4": 2.8}, {"member": "Ce", "note": "[Ce(C₂H₃O₂)(H₂O)₇]²⁺ + C₂H₃O₂⁻ ⇌ [Ce(C₂H₃O₂)₂(H₂O)₆]⁺ + H₂O.", "ωB97M-V": 3.2, "PBE0-D3(BJ)": 4.5, "r²SCAN-D4": 2.8}, {"member": "Au", "note": "[Au(C₂H₃O₂)(H₂O)₃]²⁺ + C₂H₃O₂⁻ ⇌ [Au(C₂H₃O₂)₂(H₂O)₂]⁺ + H₂O.", "ωB97M-V": 6.1, "PBE0-D3(BJ)": 5.5, "r²SCAN-D4": 6.0}, {"member": "Bi", "note": "[Bi(C₂H₃O₂)(H₂O)₆]²⁺ + C₂H₃O₂⁻ ⇌ [Bi(C₂H₃O₂)₂(H₂O)₅]⁺ + H₂O. Its record lists a doubt.", "ωB97M-V": 5.1, "PBE0-D3(BJ)": 4.0, "r²SCAN-D4": 4.3}], "agreement": {"margin": 0.5, "all methods": {"on_each_member's_sign": {"agree": 11, "disagree": 1}, "on_each_pair's_order": {"agree": 39, "disagree": 3, "too_close_to_tell": 24}}, "PBE0-D3(BJ) against ωB97M-V": {"on_each_member's_sign": {"agree": 11, "disagree": 1}, "on_each_pair's_order": {"agree": 40, "disagree": 3, "too_close_to_tell": 23}, "mean_difference": 0.217, "mean_absolute_difference_as_percent_of_the_mean_size": 26.7, "mean_absolute_difference_in_changes_between_members_as_percent_of_their_mean_size": 86.0}, "r²SCAN-D4 against ωB97M-V": {"on_each_member's_sign": {"agree": 12, "disagree": 0}, "on_each_pair's_order": {"agree": 48, "disagree": 1, "too_close_to_tell": 17}, "mean_difference": -0.258, "mean_absolute_difference_as_percent_of_the_mean_size": 13.1, "mean_absolute_difference_in_changes_between_members_as_percent_of_their_mean_size": 39.5}, "CCSD(T) against ωB97M-V": {"on_each_member's_sign": {"agree": 3, "disagree": 0}, "on_each_pair's_order": {"agree": 2, "disagree": 0, "too_close_to_tell": 1}, "mean_difference": 0.3, "mean_absolute_difference_as_percent_of_the_mean_size": 14.3, "mean_absolute_difference_in_changes_between_members_as_percent_of_their_mean_size": 28.1}}}, {"quantity": "log₁₀ K of binding, with no outer waters", "methods_and_checks": ["Single points in def2-TZVPD and SMD water, with any CCSD(T) in a local approximation (DLPNO) and near its basis limit, on B3LYP-D4's structures and vibrations of the lowest forms that a learned potential proposed, at 25 °C. Each species' form was chosen by ωB97M-V, allowing for outer waters, and so needn't be its lowest without them, or in another method. Against 553 binding constants that were measured, or follow from measured constants, ωB97M-V's values with no outer waters were 9.3 powers of ten off on average (185% of their mean size), with a mean error of +9.3. The other methods' average misses were: PBE0-D3(BJ) 10.0, r²SCAN-D4 10.1, LC-ωPBE-D3(BJ) 10.4, CCSD(T) 9.1 (on 188). Between like-charged cases that differ only in the ion or the ligand, the 2741 changes were off by 121% of their measured mean size, and 93% of the 1754 of a power of ten or more had the right sign. Within one oxidation state, the 2708 changes were off by 120% of their measured mean size, and 93% of the 1736 of a power of ten or more had the right sign. The check of ωB97M-V, whose marks were 2 powers of ten, 50% and 85%, was missed."], "members": [{"member": "Al", "note": "[Al(C₂H₃O₂)(H₂O)₅]²⁺ + C₂H₃O₂⁻ ⇌ [Al(C₂H₃O₂)₂(H₂O)₄]⁺ + H₂O.", "ωB97M-V": 10.6, "PBE0-D3(BJ)": 10.9, "r²SCAN-D4": 11.1, "LC-ωPBE-D3(BJ)": 10.6, "CCSD(T)": 11.0}, {"member": "Cr", "note": "[Cr(C₂H₃O₂)(H₂O)₅]²⁺ + C₂H₃O₂⁻ ⇌ [Cr(C₂H₃O₂)₂(H₂O)₄]⁺ + H₂O.", "ωB97M-V": 11.8, "PBE0-D3(BJ)": 12.5, "r²SCAN-D4": 13.1, "LC-ωPBE-D3(BJ)": 11.9}, {"member": "Fe", "note": "[Fe(C₂H₃O₂)(H₂O)₅]²⁺ + C₂H₃O₂⁻ ⇌ [Fe(C₂H₃O₂)₂(H₂O)₄]⁺ + H₂O.", "ωB97M-V": 11.5, "PBE0-D3(BJ)": 12.1, "r²SCAN-D4": 12.6, "LC-ωPBE-D3(BJ)": 11.5}, {"member": "Co", "note": "[Co(C₂H₃O₂)(H₂O)₅]²⁺ + C₂H₃O₂⁻ ⇌ [Co(C₂H₃O₂)₂(H₂O)₄]⁺ + H₂O.", "ωB97M-V": 13.6, "PBE0-D3(BJ)": 14.5, "r²SCAN-D4": 15.6, "LC-ωPBE-D3(BJ)": 13.8, "CCSD(T)": 13.3}, {"member": "Ga", "note": "[Ga(C₂H₃O₂)(H₂O)₅]²⁺ + C₂H₃O₂⁻ ⇌ [Ga(C₂H₃O₂)₂(H₂O)₄]⁺ + H₂O. Its record lists a doubt.", "ωB97M-V": 11.8, "PBE0-D3(BJ)": 12.2, "r²SCAN-D4": 12.6, "LC-ωPBE-D3(BJ)": 11.7, "CCSD(T)": 12.5}, {"member": "Y", "note": "[Y(C₂H₃O₂)(H₂O)₆]²⁺ + C₂H₃O₂⁻ ⇌ [Y(C₂H₃O₂)₂(H₂O)₅]⁺ + H₂O.", "ωB97M-V": 8.3, "PBE0-D3(BJ)": 7.1, "r²SCAN-D4": 8.5, "LC-ωPBE-D3(BJ)": 7.2}, {"member": "Ru", "note": "[Ru(C₂H₃O₂)(H₂O)₅]²⁺ + C₂H₃O₂⁻ ⇌ [Ru(C₂H₃O₂)₂(H₂O)₄]⁺ + H₂O. Its record lists a doubt.", "ωB97M-V": 12.7, "PBE0-D3(BJ)": 13.0, "r²SCAN-D4": 14.0, "LC-ωPBE-D3(BJ)": 12.2}, {"member": "In", "note": "[In(C₂H₃O₂)(H₂O)₅]²⁺ + C₂H₃O₂⁻ ⇌ [In(C₂H₃O₂)₂(H₂O)₄]⁺ + H₂O.", "ωB97M-V": 10.1, "PBE0-D3(BJ)": 10.5, "r²SCAN-D4": 11.0, "LC-ωPBE-D3(BJ)": 9.9, "CCSD(T)": 10.6}, {"member": "La", "note": "[La(C₂H₃O₂)(H₂O)₈]²⁺ + C₂H₃O₂⁻ ⇌ [La(C₂H₃O₂)₂(H₂O)₅]⁺ + 3 H₂O.", "ωB97M-V": 7.2, "PBE0-D3(BJ)": 6.5, "r²SCAN-D4": 6.3, "LC-ωPBE-D3(BJ)": 7.8}, {"member": "Ce", "note": "[Ce(C₂H₃O₂)(H₂O)₇]²⁺ + C₂H₃O₂⁻ ⇌ [Ce(C₂H₃O₂)₂(H₂O)₆]⁺ + H₂O.", "ωB97M-V": 6.3, "PBE0-D3(BJ)": 6.4, "r²SCAN-D4": 7.1, "LC-ωPBE-D3(BJ)": 5.8}, {"member": "Au", "note": "[Au(C₂H₄O₂)(OH)(H₂O)₂]²⁺ + C₂H₃O₂⁻ ⇌ [Au(C₂H₃O₂)₂(H₂O)₂]⁺ + H₂O.", "ωB97M-V": 18.7, "PBE0-D3(BJ)": 20.3, "r²SCAN-D4": 21.4, "LC-ωPBE-D3(BJ)": 19.0, "CCSD(T)": 20.1}, {"member": "Bi", "note": "[Bi(C₂H₃O₂)(H₂O)₆]²⁺ + C₂H₃O₂⁻ ⇌ [Bi(C₂H₃O₂)₂(H₂O)₅]⁺ + H₂O. Its record lists a doubt.", "ωB97M-V": 8.2, "PBE0-D3(BJ)": 8.2, "r²SCAN-D4": 8.8, "LC-ωPBE-D3(BJ)": 7.6}], "agreement": {"margin": 0.5, "all methods": {"on_each_member's_sign": {"agree": 12, "disagree": 0}, "on_each_pair's_order": {"agree": 56, "disagree": 2, "too_close_to_tell": 8}}, "PBE0-D3(BJ) against ωB97M-V": {"on_each_member's_sign": {"agree": 12, "disagree": 0}, "on_each_pair's_order": {"agree": 59, "disagree": 0, "too_close_to_tell": 7}, "mean_difference": 0.283, "mean_absolute_difference_as_percent_of_the_mean_size": 5.5, "mean_absolute_difference_in_changes_between_members_as_percent_of_their_mean_size": 21.3}, "r²SCAN-D4 against ωB97M-V": {"on_each_member's_sign": {"agree": 12, "disagree": 0}, "on_each_pair's_order": {"agree": 60, "disagree": 1, "too_close_to_tell": 5}, "mean_difference": 0.942, "mean_absolute_difference_as_percent_of_the_mean_size": 10.0, "mean_absolute_difference_in_changes_between_members_as_percent_of_their_mean_size": 26.5}, "LC-ωPBE-D3(BJ) against ωB97M-V": {"on_each_member's_sign": {"agree": 12, "disagree": 0}, "on_each_pair's_order": {"agree": 57, "disagree": 1, "too_close_to_tell": 8}, "mean_difference": -0.15, "mean_absolute_difference_as_percent_of_the_mean_size": 3.2, "mean_absolute_difference_in_changes_between_members_as_percent_of_their_mean_size": 14.2}, "CCSD(T) against ωB97M-V": {"on_each_member's_sign": {"agree": 5, "disagree": 0}, "on_each_pair's_order": {"agree": 9, "disagree": 0, "too_close_to_tell": 1}, "mean_difference": 0.54, "mean_absolute_difference_as_percent_of_the_mean_size": 5.1, "mean_absolute_difference_in_changes_between_members_as_percent_of_their_mean_size": 18.3}}}, {"quantity": "the product's shortest bond from the centre to that ligand, in Å", "methods_and_checks": ["B3LYP-D4 in C-PCM water, with no outer waters. Each species' form was chosen by ωB97M-V, allowing for outer waters, and so needn't be its lowest without them, or in another method."], "members": [{"member": "Al", "note": "In [Al(C₂H₃O₂)₂(H₂O)₄]⁺.", "B3LYP-D4": 1.85}, {"member": "Cr", "note": "In [Cr(C₂H₃O₂)₂(H₂O)₄]⁺.", "B3LYP-D4": 1.951}, {"member": "Fe", "note": "In [Fe(C₂H₃O₂)₂(H₂O)₄]⁺.", "B3LYP-D4": 1.949}, {"member": "Co", "note": "In [Co(C₂H₃O₂)₂(H₂O)₄]⁺.", "B3LYP-D4": 1.886}, {"member": "Ga", "note": "In [Ga(C₂H₃O₂)₂(H₂O)₄]⁺.", "B3LYP-D4": 1.941}, {"member": "Y", "note": "In [Y(C₂H₃O₂)₂(H₂O)₅]⁺.", "B3LYP-D4": 2.411}, {"member": "Ru", "note": "In [Ru(C₂H₃O₂)₂(H₂O)₄]⁺.", "B3LYP-D4": 1.991}, {"member": "In", "note": "In [In(C₂H₃O₂)₂(H₂O)₄]⁺.", "B3LYP-D4": 2.133}, {"member": "La", "note": "In [La(C₂H₃O₂)₂(H₂O)₅]⁺.", "B3LYP-D4": 2.629}, {"member": "Ce", "note": "In [Ce(C₂H₃O₂)₂(H₂O)₆]⁺.", "B3LYP-D4": 2.524}, {"member": "Au", "note": "In [Au(C₂H₃O₂)₂(H₂O)₂]⁺.", "B3LYP-D4": 1.996}, {"member": "Bi", "note": "In [Bi(C₂H₃O₂)₂(H₂O)₅]⁺.", "B3LYP-D4": 2.323}]}]}